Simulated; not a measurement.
{"formula": "Sc4RuAu3", "space_group": "P4/mmm", "property": "optical response and colour of a metal", "method": {"name": "r²SCAN", "program": "dft", "known_error": "In our tests on 21 metals, its reflectance near 633 nm missed the measured one by 4 percentage points in the median, but by 19 to 28 in copper, TiN and AuAl₂, and in an earlier test by 38 in VN."}, "notes": ["The spectrum is that of independent particles, without local fields or spin–orbit coupling. The free electrons' damping isn't calculated, but taken as 0.1 eV. The transitions between bands are smeared by 0.1 eV, and their lifetimes, which would smooth peaks and dips, are left out.", "A reflectance is a flat surface's at normal incidence, and the colour is that of its mirror reflection in daylight. They and ε are means over polarisations. The film is free-standing and has that mean ε, and the sunlight is AM1.5G. The sphere is far smaller than the wavelength, and a value for a range is a mean over photon energy.", "r²SCAN puts the filled d bands of Au too high, so any transitions from them begin too low, in a true metal by some tenths of an eV.", "The lowest plasmon is taken as the first energy at which ε₁ rises through zero with an ε₂ under 2, or under 5 if that zero is sharp. The strongest peak of energy loss can lie far higher. Over 8 eV ε₁ often grazes zero, so the plasmon can be many eV wide, and another zero could have counted. Its energy hasn't been tested against measurement."], "values": {"unscreened_plasma_energy_of_free_electrons_eV": 4.92, "least_unscreened_plasma_energy_over_polarisations_eV": 4.43, "polarisation_of_plasmon_and_onset": "across c", "lowest_plasmon_eV": 12.38, "interband_onset_eV": null, "reflectance_percent": {"450 nm": 35, "550 nm": 43, "633 nm": 44, "650 nm": 45}, "permittivity_at_633_nm": {"ε1": -0.8, "ε2": 9.6}, "interband_ε2": {"0.5 eV": 56, "0.75 eV": 20, "1 eV": 14, "1.25 eV": 19, "1.5 eV": 12, "2 eV": 9.7, "3 eV": 9.0, "5 eV": 8.8}, "plasmonic_quality_−ε1/ε2_at_633_nm": 0.08, "colour_CIELAB": {"L*": 71, "a*": -1, "b*": 9, "C*": 9}, "sunlight_absorbed_by_an_opaque_piece_percent": 42, "daylight_through_a_10_nm_film_percent": 41, "width_of_hyperbolic_range_eV": 0.0, "absorption_of_a_small_sphere_in_water_um2_per_um3": {"400 to 700 nm": 22, "700 to 1350 nm": 8.2}, "mean_interband_ε2_from_800_to_2500_nm": 20}, "structure": {"cell": {"a": 3.316, "c": 13.493}, "sites": [["Sc", "2g", 0, 0, 0.1124], ["Sc", "2g", 0, 0, 0.3707], ["Ru", "1c", 0.5, 0.5, 0], ["Au", "1d", 0.5, 0.5, 0.5], ["Au", "2h", 0.5, 0.5, 0.2432]], "relaxed_in": "r²SCAN", "starting_structure": "a calculated one from the Alexandria database"}, "ground_state": {"method": "r²SCAN", "program": "dft", "energy_above_hull_meV_per_atom": 8, "magnetic_order": "none"}, "notes_on_the_results": {"notes": ["The free electrons' plasma energy is 4.92 eV (5.1 across c and 4.4 along c). The plasmon is given for light polarised across c, where the crystal conducts best. That polarisation's ε₁ first rises through zero at 1.95 eV, but with an ε₂ of 9.3 that is too damped to count as a plasmon. The lowest zero that is sharp, or has little loss, is the plasmon at 12.38 eV.", "Up to 8 eV, the mean ε₂ of the transitions between bands has a local peak of 14 at 3.9 eV. For light polarised across c, the ε₂ of the transitions between bands is already over 1 at 0.3 eV, the lowest energy that is looked at, so no onset is given. A clear window, in which it stays under 1 just above the plasmon, is looked for only where the plasmon lies under 5 eV.", "At 633 nm, by axis, ε is 0.21 + 9.4i across c and −2.8 + 10i along c. Depending on the polarisation, it reflects 41% across c and 49% along c, a contrast of 9 points by the unrounded values.", "Between 0.5 and 5 eV, a small sphere of it in water absorbs with its most prominent peak at 3.17 eV, where its cross-section for each volume is 26 μm² per μm³ and ε is 2.1 + 8.7i for the polarisation that absorbs most. By 5 eV that cross-section has risen further, to 50. The sphere's plasmon needs ε₁ near −3.5 and a small ε₂.", "From 4.24 eV to 4.87 eV, ε₁ is negative for one polarisation and positive for another, and that is the widest of several such stretches. But to count as hyperbolic it has to be larger in size than ε₂ in both, and no such range is 0.05 eV wide. Within that stretch it comes nearest at 4.44 eV, where ε is 0.77 + 10i across c and −1.9 + 10i along c."]}, "run_times": {"this_property": ["r²SCAN single point with independent-particle optics (8 atoms, 392 k-points, 131 bands, k·p interpolation between the k-points): 86 s on 4 vCPUs (AMD EPYC)."]}}